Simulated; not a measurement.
{"formula": "TlCu2ZrF8", "space_group": "C2/m", "property": "relaxed structure and formation energy", "method": {"name": "r²SCAN+U (U = 3 eV on Cu)", "program": "our DFT code", "known_error": "On oxides, oxysalts and halides of mono- and divalent Cu in our tests, each left out of the fit of its elements' energies, it missed measured formation enthalpies by 0.02 eV per atom on average. Its competing phases and elements may have used any of our builds. Put on one zero, their energies agreed within 0.13 meV per atom in nine of ten, but about one magnetic run in fifty ended in another state."}, "notes": ["A learned potential took the relaxation's first steps, and DFT finished it. No distortion of lower symmetry was looked for, except any that an order of spins or orbitals brings, so the crystal may be unstable against one.", "The values with spin–orbit coupling rest on a further run, with no atom moved and the spins started along c. All the others leave it out. In our tests on six compounds, our DFT code and VASP differed by 0.01 eV per atom on average in the coupling's effect on the formation energy.", "The hull is built from a list of measured and predicted phases of these elements, in the same method. Most of those were relaxed by a learned potential and then loosely by DFT, which in a few left the potential's cell as it was.", "The energies of the metals with a U, and of O₂, F₂ and Cl₂, each have a shift that is fitted to measured formation enthalpies.", "The states at the Fermi level are averaged over about 0.1 eV.", "A label such as F1 counts that element's sites, in the structure's order.", "Our list of phases has no other structure of this formula, so none was compared.", "r²SCAN+U can choose the wrong magnetic order, or give one to a crystal that really has none."], "caution": "Some of these results are doubtful; see the notes after them.", "values": {"formation_energy_eV_per_atom": -2.625, "energy_above_hull_meV_per_atom": 127, "band_gap_eV": 0.0, "states_at_fermi_level_per_eV_per_atom": 0.39, "unenhanced_sommerfeld_coefficient_mJ_per_K2_per_mol_of_atoms": 0.92, "density_g_per_cm3": 4.92, "volume_Å3_per_atom": 16.15, "magnetic_order": "ferromagnetic", "kind_of_order_is_decided_in_this_method": false, "net_moment_μB_per_formula_unit": 1.0, "formation_energy_with_spin_orbit_eV_per_atom": -2.608, "band_gap_with_spin_orbit_eV": 0.0, "states_at_fermi_level_with_spin_orbit_per_eV_per_atom": 0.39, "dimensions_of_bonding": 3, "is_polar": false, "nearest_neighbours_Å": {"Cu–F": 1.95, "Zr–F": 2.01, "Tl–F": 2.8}, "neighbours": {"Tl": "6 F (2 at 2.80 and 4 at 2.87 Å)", "Cu": "5 F at 1.95 to 2.13 Å [CuF₅ trigonal bipyramid]", "Zr": "6 F (4 at 2.01 and 2 at 2.02 Å) [ZrF₆ octahedron]", "F1": "1 Cu at 1.99 Å and 1 Zr at 2.02 Å (Cu–F–Zr 133°)", "F2": "2 Cu at 1.95 and 2.05 Å (102° apart) and 1 Tl at 2.80 Å", "F3": "1 Zr at 2.01 Å, 1 Cu at 2.13 Å (Zr–F–Cu 154°) and 1 Tl at 2.87 Å"}, "shortest_distances_of_other_pairs_Å": {"Cu–Cu": 3.11, "Tl–Cu": 3.57, "Cu–Zr": 3.68, "Tl–Zr": 3.94}, "lowest_mixture_of_other_formulas": [{"formula": "TlZrF5", "space_group": "P2_1/c", "share_of_atoms": 0.583, "formation_energy_eV_per_atom": -3.509, "structure_is_from": "the Materials Project"}, {"formula": "CuF2", "space_group": "P2_1/c", "share_of_atoms": 0.375, "formation_energy_eV_per_atom": -1.878, "structure_is_from": "the Materials Project"}, {"formula": "Cu", "share_of_atoms": 0.042}], "energy_above_that_mixture_meV_per_atom": 127}, "structure": {"cell": {"a": 8.105, "b": 6.425, "c": 7.885, "beta": 109.3}, "sites": [["Tl", "2a", 0, 0, 0], ["Cu", "4i", 0.4595, 0, 0.7932], ["Zr", "2c", 0, 0, 0.5], ["F", "4i", 0.2621, 0, 0.5616], ["F", "4i", 0.3401, 0, 0.9856], ["F", "8j", 0.027, 0.2171, 0.6917]], "relaxed_in": "r²SCAN+U (U = 3 eV on Cu)", "before_relaxation": {"source": "a calculated one from the Alexandria database", "space_group": "C2/m", "cell": {"a": 8.296, "b": 6.571, "c": 8.003, "beta": 108.71}, "sites": [["Tl", "2a", 0, 0, 0], ["Cu", "4i", 0.4566, 0, 0.7961], ["Zr", "2c", 0, 0, 0.5], ["F", "4i", 0.26, 0, 0.5733], ["F", "4i", 0.3418, 0, 0.9932], ["F", "8j", 0.0167, 0.215, 0.6891]]}}, "notes_on_the_results": {"notes": ["Through its 6 F, Tl shares edges with 2 Zr, and corners with 8 Cu. Through its 5 F, Cu shares an edge with 1 Cu, and corners with 4 Tl and 3 Zr. Through its 6 F, Zr shares edges with 2 Tl, and corners with 6 Cu.", "The formation energy is relative to hcp Tl, Cu's fitted energy, ω-Zr (not its usual form) and F₂'s fitted energy.", "The lowest calculated mixture of competing phases rests on the fitted energy of Cu, with which that metal's compounds are usually off by 0.1 eV for each of its atoms, and seldom by over 0.3. Alloys and other metal-rich compounds of Cu are left out in r²SCAN+U, and one of them might lower the mixture.", "The magnetic order is undecided, since the lowest states are too close to rank with confidence.", "Occupations of the d shells' natural orbitals, out of 1 for each spin, with U = 3 eV on Cu: Cu, majority 1.00 × 3, 0.99 × 2 and minority 1.00 × 2, 0.99 × 2, 0.58.", "The electrons with a U may settle in several states, and this is the lowest that a search found in this cell.", "Any gap is under 0.05 eV. Its Fermi level lies about 0.2 eV above a gap of about 1.9 eV, with 1 electron between them for every 12 atoms, and about 0.2 eV below a gap of about 2.1 eV, with 1 hole between them for every 12 atoms.", "The crystal comes out as a metal with its U, which suits insulators: a U favours moments, and an order of charges or orbitals that would open a gap can be missed."]}, "run_times": {"relaxation_and_ground_state": ["The learned potential PET-MAD, first guess at the structure, which DFT may not use (12 atoms): 13 s on 4 vCPUs (Intel Xeon).", "Our DFT code, r²SCAN+U single point, 8 runs (12 atoms): from 6 s (48 k-points, spin-polarised) to 27 s (120 k-points, spin-polarised, light settings) on 4 vCPUs, summing to 2.2 min.", "Our DFT code, r²SCAN+U single point, 13 runs (spin-polarised, light settings): from 9 s (12 atoms, 128 k-points) to 66 s (48 atoms, 32 k-points) on 16 vCPUs (Intel Xeon), summing to 5.0 min.", "Our DFT code, r²SCAN+U search for the lowest filling of the orbitals, 2 runs (12 atoms, 16 k-points, spin-polarised, light settings): 5 to 25 s each on 4 vCPUs (AMD EPYC).", "Our DFT code, r²SCAN+U relaxation, 5 runs (spin-polarised): from 11 s (12 atoms, 480 k-points, 2 steps) to 2.4 min (48 atoms, 120 k-points, 2 steps) on 16 vCPUs, summing to 5.4 min.", "Our DFT code, r²SCAN+U single point with band energies, 3 runs (12 atoms, 480 k-points, spin-polarised): from 36 s (bands at 30 k-points) to 43 s (bands at 54 k-points) on 16 vCPUs (Intel Xeon), summing to 2.0 min.", "Our DFT code, r²SCAN+U single point with density of states (12 atoms, 128 k-points, 1,024-point k-mesh for the density of states, spin-polarised): 56 s on 16 vCPUs (Intel Xeon).", "Our DFT code, r²SCAN+U+SOC single point with density of states (12 atoms, 128 k-points, 1,024-point k-mesh for the density of states): 8.3 min on 16 vCPUs (Intel Xeon).", "Together these used 6.0 vCPU-hours."]}}